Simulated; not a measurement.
{"formula": "ScMgHf", "space_group": "P4/nmm", "property": "optical response and colour of a metal", "method": {"name": "r²SCAN", "program": "dft", "known_error": "In our tests on 21 metals, its reflectance near 633 nm missed the measured one by 4 percentage points in the median, but by 19 to 28 in copper, TiN and AuAl₂, and in an earlier test by 38 in VN."}, "notes": ["The spectrum is that of independent particles, without local fields or spin–orbit coupling. The free electrons' damping isn't calculated, but taken as 0.1 eV. The transitions between bands are smeared by 0.1 eV, and their lifetimes, which would smooth peaks and dips, are left out.", "A reflectance is a flat surface's at normal incidence, and the colour is that of its mirror reflection in daylight. They and ε are means over polarisations. The film is free-standing and has that mean ε, and the sunlight is AM1.5G. The sphere is far smaller than the wavelength, and a value for a range is a mean over photon energy. The dip is the lowest clear local minimum from 390 to 750 nm, and its place is only rough.", "The lowest plasmon is taken as the first energy at which ε₁ rises through zero with an ε₂ under 2, or under 5 if that zero is sharp. The strongest peak of energy loss can lie far higher. Over 8 eV ε₁ often grazes zero, so the plasmon can be many eV wide, and another zero could have counted. Its energy hasn't been tested against measurement."], "values": {"unscreened_plasma_energy_of_free_electrons_eV": 3.21, "least_unscreened_plasma_energy_over_polarisations_eV": 1.81, "polarisation_of_plasmon_and_onset": "across c", "lowest_plasmon_eV": 14.09, "interband_onset_eV": null, "reflectance_percent": {"450 nm": 49, "550 nm": 61, "633 nm": 64, "650 nm": 64}, "permittivity_at_633_nm": {"ε1": -9.0, "ε2": 21}, "dip_in_reflectance": {"wavelength_nm": 430, "reflectance_percent": 46}, "interband_ε2": {"0.5 eV": 92, "0.75 eV": 58, "1 eV": 41, "1.25 eV": 32, "1.5 eV": 29, "2 eV": 20, "3 eV": 13, "5 eV": 5.1}, "plasmonic_quality_−ε1/ε2_at_633_nm": 0.43, "colour_CIELAB": {"L*": 83, "a*": -1, "b*": 9, "C*": 9}, "sunlight_absorbed_by_an_opaque_piece_percent": 36, "daylight_through_a_10_nm_film_percent": 26, "width_of_hyperbolic_range_eV": 0.0, "absorption_of_a_small_sphere_in_water_um2_per_um3": {"400 to 700 nm": 19, "700 to 1350 nm": 4.6}, "mean_interband_ε2_from_800_to_2500_nm": 47}, "structure": {"origin_choice": 2, "cell": {"a": 3.207, "c": 13.391}, "sites": [["Sc", "2c", 0.25, 0.25, 0.2462], ["Mg", "2c", 0.25, 0.25, 0.5799], ["Hf", "2c", 0.25, 0.25, 0.9164]], "relaxed_in": "r²SCAN", "starting_structure": "a calculated one from the Alexandria database"}, "ground_state": {"method": "r²SCAN", "program": "dft", "energy_above_hull_meV_per_atom": 15, "magnetic_order": "none"}, "notes_on_the_results": {"notes": ["The free electrons' plasma energy is 3.21 eV (3.7 across c and 1.8 along c). The plasmon is given for light polarised across c, where the crystal conducts best. With the transitions between bands, the lowest plasmon lies at 14.09 eV, where that polarisation's ε₁ rises through zero and ε₂, with the free electrons' part, is 0.36.", "Up to 8 eV, the mean ε₂ of the transitions between bands has a local peak of 15 at 3.1 eV. For light polarised across c, the ε₂ of the transitions between bands is already over 1 at 0.3 eV, the lowest energy that is looked at, so no onset is given. A clear window, in which it stays under 1 just above the plasmon, is looked for only where the plasmon lies under 5 eV.", "At 633 nm, depending on the polarisation, it reflects 63% across c and 66% along c, a contrast of 3 points.", "Between 0.5 and 5 eV, a small sphere of it in water absorbs with its most prominent peak at 2.73 eV, where its cross-section for each volume is 30 μm² per μm³ and ε is −4.0 + 9.5i for the polarisation that absorbs most. By 5 eV that cross-section has risen further, to 104. The sphere's plasmon needs ε₁ near −3.5 and a small ε₂.", "From 0.3 eV, the lowest energy that is looked at, to 1.25 eV, ε₁ is negative for one polarisation and positive for another, and that is the widest of several such stretches. But to count as hyperbolic it has to be larger in size than ε₂ in both, and no such range is 0.05 eV wide. Within that stretch it comes nearest at 0.30 eV, where ε is −73 + 155i across c and 40 + 101i along c."]}, "run_times": {"this_property": ["r²SCAN single point with independent-particle optics (6 atoms, 484 k-points, 242-point k-mesh for the optics, 109 bands, k·p interpolation between the k-points): 62 s on 4 vCPUs (AMD EPYC)."]}}